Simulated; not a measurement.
{"formula": "Ti2Ta6V", "space_group": "C2/m", "property": "magnetic ground state among collinear orders", "method": {"name": "r²SCAN", "program": "dft", "known_error": "On metals of V to Ni other than oxides and halides in our tests, it told rightly whether a magnet has a net moment or is an antiferromagnet in 82 of 96, made strong magnets' net moments 14% too large on average, and gave moments to 13 of 22 that have no magnetic order. Its competing phases and elements may have used any of our builds. Put on one zero, their energies agreed within 0.13 meV per atom in nine of ten, but about one magnetic run in fifty ended in another state."}, "notes": ["The moments are spins alone, and a site's is that within a sphere whose radius is about 0.4 of its atom's shortest bond.", "A label such as Ta1 counts that element's sites, in the structure's order.", "The values with spin–orbit coupling rest on a further run, with no atom moved and the spins started along c. All the others leave it out.", "Plain r²SCAN's moments in the antiferromagnetic metals that we tested were about right where the measured ones are large, but 1 to 2 μB too high where those are about 2 μB or less. Plain r²SCAN also gives moments, small or large, to many metals that have no magnetic order."], "caution": "Some of these results are doubtful; see the notes after them.", "values": {"magnetic_order": "antiferromagnetic", "kind_of_order_is_decided_in_this_method": true, "net_moment_μB_per_formula_unit": 0.0, "site_moments_μB": {"Ti": [0.09, -0.09], "Ta1": [0.11, -0.11], "Ta2": [0.21, -0.21], "Ta3": [0.1, -0.1], "V": [1.64, -1.64]}, "with_spin_orbit": {"sizes_of_spin_moments_μB": {"Ta": 0.13, "V": 1.63}}, "without_it_on_the_same_k_points": {"sizes_of_spin_moments_μB": {"Ta": 0.14, "V": 1.64}}, "list_of_orders": [{"order": "the ground state's order (spins opposed in none of the V–V pairs at 4.62 Å, all at 5.44 Å and all at 7.07 Å)", "energy_meV_per_magnetic_atom": -1.8}, {"order": "parallel spins", "energy_meV_per_magnetic_atom": 0}, {"order": "spins opposed in none of the V–V pairs at 4.62 Å, half at 5.44 Å and all at 7.07 Å", "energy_meV_per_magnetic_atom": 4.1}, {"order": "spins opposed in none of the V–V pairs at 4.62 Å, none at 5.44 Å and all at 7.07 Å", "energy_meV_per_magnetic_atom": 17.3}, {"order": "spins opposed in all of the V–V pairs at 4.62 Å, none at 5.44 Å and half at 7.07 Å", "energy_meV_per_magnetic_atom": 23}]}, "structure": {"cell": {"a": 13.388, "b": 4.62, "c": 5.454, "beta": 111.14}, "sites": [["Ti", "4i", 0.2174, 0, 0.1046], ["Ta", "4i", 0.111, 0, 0.5475], ["Ta", "4i", 0.333, 0, 0.6705], ["Ta", "4i", 0.4445, 0, 0.2185], ["V", "2a", 0, 0, 0]], "relaxed_in": "r²SCAN", "starting_structure": "a calculated one from the Alexandria database"}, "ground_state": {"method": "r²SCAN", "program": "dft", "energy_above_hull_meV_per_atom": 79}, "notes_on_the_results": {"notes": ["By their coarse meshes of k-points, the list's energies can be several meV off.", "Spins are parallel out to 4.62 Å, and opposed in all of the V–V pairs at 5.45 Å and in all at 7.08 Å.", "This is the lowest state found from eight collinear starts. The list's distances and energies, per V, are from rougher runs with fewer k-points, on the structure relaxed from parallel spins. With the two compared states relaxed and with the full k-points, this state lies 4.0 meV per V below parallel spins. The list leaves out further states, from +35 up."]}}